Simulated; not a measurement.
{"formula": "SrPaCl6", "space_group": "C2/m", "property": "band gap", "method": {"name": "HSE06, without phonons or spin–orbit coupling", "program": "dft", "known_error": "We have no test on such magnets, and in our tests on four magnetic dioxides of actinides HSE06 missed the measured gap by 0.3 eV on average."}, "notes": ["The least direct gap is taken within one spin.", "Spin–orbit coupling, which is left out, splits a partly filled f shell, and may change this gap markedly.", "Coordinates of k are in the reciprocal axes of the conventional cell.", "The remaining notes are on the crystal's structure and ground state.", "Few compounds of Pa have been made, so a missing competing phase is likelier than usual.", "A partly filled 5f shell has several states in r²SCAN, and a calculation can end in one that is up to 0.1 eV per atom above the lowest, with another gap and another ranking of the magnetic orders.", "r²SCAN puts the filled 5f levels of protactinium too high and the empty ones too low, so the real gap may be much wider than r²SCAN's, as it was by 1.5 to 2 eV in our tests of three dioxides.", "r²SCAN+rVV10 can choose the wrong magnetic order, or give one to a crystal that really has none."], "caution": "The crystal's structure or ground state is in some doubt; see the notes after the results.", "values": {"band_gap_eV": 3.29, "gap_type": "indirect, but nearly direct", "valence_top_at": "Γ", "conduction_bottom_at": "zone-boundary point k = (0, 1, 0.5)", "least_direct_gap_eV": 3.31, "least_direct_gap_at": "zone-boundary point k = (0, 1, 0.5)", "band_gap_with_spin_orbit_eV": null}, "structure": {"cell": {"a": 6.982, "b": 10.833, "c": 6.88, "beta": 104.64}, "sites": [["Sr", "2a", 0, 0, 0], ["Pa", "2d", 0, 0.5, 0.5], ["Cl", "4i", 0.2341, 0, 0.7126], ["Cl", "8j", 0.2143, 0.3341, 0.7468]], "relaxed_in": "r²SCAN+rVV10", "starting_structure": "a calculated one from the Open Quantum Materials Database"}, "ground_state": {"method": "r²SCAN+rVV10", "program": "dft", "energy_above_hull_meV_per_atom": 57, "band_gap_eV": 1.21, "band_gap_with_spin_orbit_eV": 1.02, "magnetic_order": "ferromagnetic", "kind_of_order_is_decided_in_this_method": false}, "notes_on_the_results": {"notes": ["Both edges belong to the majority spin.", "HSE06 with spin–orbit coupling isn't set up here for magnets. The change that the coupling makes in r²SCAN+rVV10 would leave a gap of 3.10 eV, but what it does to this partly filled shell there needn't hold in HSE06.", "The remaining notes are on the crystal's structure and ground state.", "Another structure of this formula, one from Alexandria in space group R-3, lies 17 meV per atom below the crystal.", "The ground state's moments on protactinium are the spins alone, without the orbital moments that spin–orbit coupling brings. The real moments on protactinium, and their order, may be quite different, or they may vanish.", "The magnetic order is undecided, since the lowest states are too close to rank with confidence.", "The gap depends on the order: in r²SCAN+rVV10 and on the same k-points, another state, with opposed spins and no net moment, has a gap that is 0.05 eV wider."]}, "run_times": {"this_property": ["HSE06 single point with band energies, 2 runs (8 atoms, 24 k-points, bands at 4 k-points, spin-polarised): 2.3 to 2.6 min each on 16 vCPUs (Intel Xeon).", "PBEsol+U single point, 2 runs (8 atoms, 18 k-points, spin-polarised): 11 to 19 s each on 4 vCPUs (Intel Xeon).", "PBEsol+U search for the lowest filling of the orbitals (8 atoms, 18 k-points, spin-polarised, light settings): 45 s on 4 vCPUs (Intel Xeon).", "Together these used 83 vCPU-minutes."]}}